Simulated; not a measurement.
{"formula": "TiVNi", "space_group": "P4/nmm", "property": "plasma frequency and Fermi velocity", "method": {"name": "r²SCAN", "program": "The DFT code and BoltzTraP2 26.3.1", "known_error": "In our tests on 28 metals, its plasma frequencies missed the measured ones by 13% in the median and were mostly too high, most of all in the magnets Fe and FeSn, at 1.7 and 2.6 times the measured."}, "notes": ["BoltzTraP2 interpolated the bands from 4080 irreducible k-points. The sums over the Fermi surface are at 300 K, without spin–orbit coupling, averaged over magnetic domains. The plasma frequency is Drude's, unscreened. All electrons are taken to have one mean free path λ, which isn't calculated. Correlations that make electrons heavier are left out.", "These are the figures of the magnetic order that is given, and can change much with that order."], "caution": "The crystal's structure or ground state is in some doubt; see the notes after the results.", "structure": {"origin_choice": 2, "cell": {"a": 3.092, "c": 8.417}, "sites": [["Ti", "2c", 0.25, 0.25, 0.227], ["V", "2c", 0.25, 0.25, 0.5708], ["Ni", "2c", 0.25, 0.25, 0.9162]], "relaxed_in": "r²SCAN", "starting_structure": "a calculated one from the Alexandria database"}, "values": {"plasma_frequency_eV": 3.4, "rms_fermi_velocity_1e5_m_per_s": 2.64, "resistivity_times_mean_free_path_1e-16_ohm_m2": 12.3, "lowest_plasma_frequency_eV": 3.07, "highest_plasma_frequency_eV": 3.56, "resistivity_times_mean_free_path_along_best_axis_1e-16_ohm_m2": 10.9, "resistivity_times_mean_free_path_along_worst_axis_1e-16_ohm_m2": 16.7}, "ground_state": {"method": "r²SCAN", "program": "dft", "energy_above_hull_meV_per_atom": 57, "magnetic_order": "antiferromagnetic"}, "notes_on_the_results": {"notes": ["The plasma frequency is 3.56 eV in the ab plane and 3.07 along c, with a root mean square of 3.40. On their own k-mesh, these sums have 0.85 states per eV and atom at the Fermi level.", "The resistivity times λ is 10.9 × 10⁻¹⁶ Ω m² in the ab plane and 16.7 along c, with a harmonic mean of 12.3.", "The remaining notes are on the crystal's structure and ground state.", "Only some starts reach its moments, and DFT often gives such a metal moments that the real one lacks, so this one's may not be real."]}, "run_times": {"this_property": ["r²SCAN single point with band energies, 20 runs (12 atoms, 512 k-points, spin-polarised): from 20 s (bands at 92 k-points) to 42 s (bands at 320 k-points) on 16 vCPUs (AMD EPYC), summing to 11 min.", "BoltzTraP2, band interpolation and Boltzmann transport, 4 runs (12 atoms): from 6 s (20 bands, 92 irreducible k-points) to 13 s (22 bands, 1,452 irreducible k-points) on 4 vCPUs (AMD EPYC), summing to 33 s.", "BoltzTraP2, band interpolation and Boltzmann transport (12 atoms, 22 bands, 4,080 irreducible k-points): 81 s on 32 vCPUs (AMD EPYC).", "Together these used 3.7 vCPU-hours."]}}